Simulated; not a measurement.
{"material": "amorphous Zr₇₇Al₂₃ oxide", "family": "amorphous high-κ oxides", "design": {"base": "Zr", "second": "Al", "second_percent": 23, "third": null, "third_percent": 0, "fourth": null, "fourth_percent": 0, "nitrogen": 0}, "nominal_atomic_percent": {"Al": 7.97, "O": 65.34, "Zr": 26.69}, "method": "One cell of this glass, which learned potentials quenched from the melt and DFT then relaxed. One cell's values scatter about the glass's. Springs kept the hot anions from pairing. So fast a quench leaves more disorder than a real glass has, and the composition may really crystallise or unmix. VASP then calculated the cells in r²SCAN+rVV10 at one k-point, without spin. A cell counts as relaxed if no force is over 0.15 eV/Å. A learned potential proposes how the ions follow a strain or a field, and directions in which it slides are pinned. That can leave one cell's modulus a fifth too high. The moduli are Voigt's averages, an upper bound. Neighbours are counted within 1.32 times the cation's usual distance to its three nearest anions, and their means are over the cations. The mean bond length averages each kind of bond's median. The formation energy is from the elements' crystals and molecules, whose runs had their own cutoff and k-meshes, with no correction. The electrons' responses are plain r²SCAN's. The spectrum is of independent electrons on a finer mesh, with the empty bands raised by HSE06's shift. Tauc's line is fitted where α is 30,000 to 200,000 per cm, and no gap is given where it ends well below the cells' lowest transitions. The index is at 633 nm, from ε∞ in a finite field, with that spectrum's dispersion.", "check_against_measurements": {"summary": "Against measurements on dense films and bulk glasses of oxides and oxynitrides, this method's mean error, and its root-mean-square error in a change, were: density 1% low and 5% (45 cases); Young's modulus 18% low and 21% (29 cases); index 1% high and 3% (34 cases); dielectric constant κ 3% low and 37% (76 cases); Tauc gap 13% low and 23% (31 cases, and 1 with no value). Over amorphous materials of all sorts, they were 1% high and 2% for 50 bond lengths, and 1% high and 13% for 53 coordination numbers. No formation energy or thermal conductivity was compared.", "properties": {"density": {"bar": "met", "least_change_taken_as_resolved": "12%"}, "Young's modulus": {"bar": "missed, with an error in a change of 21% (23% among films), against a bar of 11% and 64% for predicting no change", "least_change_taken_as_resolved": "26%"}, "refractive index": {"bar": "missed, with an error in a change of 4.1% among films, against a bar of 3.5% and 19% for predicting no change", "least_change_taken_as_resolved": "7%"}, "dielectric constant κ": {"bar": "missed, with an error in a change of 37% (45% among films), against a bar of 15% and 90% for predicting no change", "least_change_taken_as_resolved": "57%"}, "Tauc gap": {"bar": "missed, with an error in a change of 23%, against a bar of 9% and 39% for predicting no change", "least_change_taken_as_resolved": "26%"}, "mean bond length": {"bar": "missed, with an error in a change of 2.7% among films, against a bar of 2% and 22% for predicting no change", "least_change_taken_as_resolved": "4%"}, "mean coordination number": {"bar": "missed, with an error in a change of 13% (15% among films), against a bar of 10% and 69% for predicting no change", "least_change_taken_as_resolved": "17%"}}}, "known_limit": "In the comparison with measurements, five of nine films with much La or Zr had a calculated κ of 1.6 to 1.8 times the measured one, though two of LaLuO₃ had a third too little. So a rise in κ that comes from adding either may not be real.", "atoms_in_the_cell": {"Al": 8, "O": 66, "Zr": 27}, "density_g_per_cm3": 4.885, "youngs_modulus_gpa": 132.279, "mean_coordination": 5.829, "mean_bond_length_angstrom": 2.051, "formation_energy_ev_per_atom": -3.533, "bulk_modulus_gpa": 102.459, "shear_modulus_gpa": 51.477, "failures": [], "structure_from_the_learned_potential": {"cubic_cell_side_angstrom": 10.834, "positions_angstrom": {"Al": [[7.53, 2.848, 1.333], [4.187, 3.154, 5.411], [10.363, 4.392, 4.695], [10.322, 10.693, 6.752], [2.547, 0.592, 2.565], [8.687, 2.619, 9.295], [5.171, 7.71, 3.744], [1.386, 1.671, 5.065]], "O": [[7.668, 2.748, 7.87], [9.067, 3.908, 1.539], [9.393, 2.742, 4.274], [10.356, 6.298, 0.014], [10.692, 10.196, 2.4], [7.127, 0.625, 4.593], [5.88, 7.229, 10.604], [8.35, 9.43, 2.332], [6.102, 9.198, 3.787], [3.936, 0.282, 3.549], [9.286, 10.259, 5.374], [5.233, 2.484, 4.113], [3.175, 2.13, 1.619], [1.204, 4.901, 7.73], [10.833, 9.091, 0.006], [0.436, 4.353, 2.732], [1.618, 3.725, 10.694], [2.027, 9.611, 3.315], [3.7, 10.257, 6.247], [2.846, 2.096, 5.904], [4.971, 2.262, 7.119], [5.595, 10.106, 1.199], [1.728, 1.761, 8.503], [8.716, 0.963, 9.926], [5.822, 8.32, 6.495], [10.725, 7.515, 2.623], [1.068, 0.141, 5.956], [0.375, 8.355, 5.417], [9.969, 9.91, 8.292], [7.302, 0.268, 6.982], [4.404, 4.649, 6.429], [3.638, 7.613, 4.569], [5.866, 9.687, 9.201], [2.383, 7.061, 1.961], [5.158, 7.406, 2.066], [2.429, 10.678, 0.92], [5.631, 4.869, 9.438], [0.443, 7.322, 8.478], [8.191, 9.22, 10.584], [3.185, 8.476, 10.829], [8.32, 7.866, 4.875], [6.048, 1.894, 1.693], [1.037, 5.65, 4.802], [7.17, 3.849, 5.688], [3.432, 4.167, 4.005], [10.15, 3.579, 9.094], [5.882, 6.343, 4.592], [7.605, 3.342, 10.442], [3.575, 4.913, 1.543], [6.582, 5.969, 7.155], [8.126, 6.538, 9.427], [7.926, 6.672, 1.429], [2.455, 6.253, 9.98], [2.452, 7.498, 6.719], [9.693, 5.34, 6.252], [9.058, 5.382, 3.856], [0.605, 3.19, 5.537], [3.926, 1.226, 9.745], [4.351, 7.201, 8.326], [9.817, 1.593, 6.999], [8.615, 1.422, 1.833], [8.025, 8.565, 7.893], [2.928, 9.911, 8.734], [6.361, 4.359, 1.632], [0.192, 1.422, 0.686], [1.229, 1.538, 3.354]], "Zr": [[7.712, 5.836, 5.326], [0.487, 2.989, 7.541], [4.673, 3.363, 2.363], [9.623, 8.048, 9.459], [7.209, 9.509, 5.601], [5.779, 0.469, 3.12], [2.066, 1.825, 10.695], [9.854, 8.954, 3.846], [0.759, 5.185, 9.739], [4.489, 6.674, 6.294], [10.327, 2.436, 2.377], [9.465, 10.609, 0.843], [4.276, 10.221, 10.444], [2.374, 9.207, 5.248], [7.758, 10.456, 8.757], [1.39, 8.82, 1.528], [6.023, 3.946, 7.67], [9.663, 5.859, 1.964], [2.525, 7.964, 8.759], [3.946, 6.605, 0.556], [3.468, 0.898, 7.557], [2.155, 5.38, 3.115], [6.844, 8.478, 1.376], [6.403, 7.54, 8.554], [7.07, 5.315, 10.764], [8.072, 2.01, 5.801], [0.478, 6.569, 6.474]]}}, "structure_relaxed_by_dft": {"cubic_cell_side_angstrom": 10.828, "positions_angstrom": {"Al": [[7.522, 2.852, 1.335], [4.192, 3.142, 5.417], [10.358, 4.39, 4.688], [10.316, 10.69, 6.752], [2.546, 0.596, 2.56], [8.686, 2.62, 9.287], [5.149, 7.691, 3.737], [1.385, 1.672, 5.058]], "O": [[7.662, 2.731, 7.867], [9.061, 3.923, 1.529], [9.385, 2.741, 4.27], [10.361, 6.3, 0.024], [10.69, 10.205, 2.395], [7.13, 0.604, 4.576], [5.889, 7.224, 10.602], [8.342, 9.45, 2.337], [6.09, 9.171, 3.781], [3.926, 0.271, 3.55], [9.28, 10.261, 5.376], [5.239, 2.469, 4.116], [3.174, 2.13, 1.619], [1.203, 4.899, 7.714], [10.818, 9.09, 0.011], [0.445, 4.36, 2.746], [1.602, 3.724, 10.709], [2.017, 9.594, 3.308], [3.692, 10.239, 6.241], [2.839, 2.096, 5.913], [4.981, 2.252, 7.103], [5.598, 10.099, 1.201], [1.729, 1.758, 8.506], [8.719, 0.964, 9.917], [5.803, 8.304, 6.484], [10.728, 7.521, 2.641], [1.068, 0.144, 5.951], [0.375, 8.36, 5.422], [9.957, 9.901, 8.288], [7.287, 0.259, 6.969], [4.404, 4.637, 6.44], [3.606, 7.568, 4.545], [5.859, 9.687, 9.194], [2.378, 7.058, 1.937], [5.153, 7.393, 2.06], [2.427, 10.672, 0.918], [5.642, 4.888, 9.434], [0.44, 7.314, 8.478], [8.18, 9.223, 10.579], [3.185, 8.467, 10.808], [8.32, 7.862, 4.869], [6.04, 1.894, 1.68], [1.029, 5.654, 4.804], [7.164, 3.846, 5.69], [3.44, 4.165, 4.019], [10.145, 3.581, 9.077], [5.865, 6.335, 4.592], [7.602, 3.341, 10.433], [3.572, 4.911, 1.551], [6.576, 5.962, 7.15], [8.134, 6.534, 9.416], [7.937, 6.673, 1.435], [2.456, 6.239, 9.961], [2.447, 7.491, 6.716], [9.681, 5.323, 6.25], [9.053, 5.377, 3.851], [0.606, 3.194, 5.526], [3.943, 1.234, 9.74], [4.344, 7.195, 8.328], [9.816, 1.59, 6.992], [8.611, 1.44, 1.833], [8.012, 8.571, 7.884], [2.926, 9.918, 8.74], [6.364, 4.361, 1.639], [0.193, 1.426, 0.688], [1.232, 1.541, 3.35]], "Zr": [[7.704, 5.826, 5.314], [0.498, 2.982, 7.527], [4.67, 3.365, 2.369], [9.615, 8.057, 9.454], [7.199, 9.491, 5.596], [5.772, 0.462, 3.111], [2.064, 1.822, 10.683], [9.856, 8.974, 3.84], [0.755, 5.175, 9.726], [4.472, 6.66, 6.295], [10.328, 2.451, 2.369], [9.447, 10.612, 0.844], [4.281, 10.222, 10.442], [2.368, 9.19, 5.239], [7.742, 10.456, 8.751], [1.396, 8.819, 1.514], [6.024, 3.938, 7.673], [9.688, 5.864, 1.967], [2.517, 7.962, 8.759], [3.95, 6.591, 0.542], [3.472, 0.89, 7.555], [2.175, 5.407, 3.138], [6.842, 8.469, 1.385], [6.395, 7.525, 8.547], [7.088, 5.321, 10.77], [8.061, 1.995, 5.787], [0.461, 6.567, 6.471]]}}, "run_times": ["melt and quench on the learned potential PET-MAD-S 1.6 (with VASP's single points, to correct its pressure), 6 runs (98 to 101 atoms): 3,431 to 6,524 s each on 4 vCPUs (AMD EPYC, Intel Xeon).", "r²SCAN+rVV10 relaxation in VASP, 6 runs (98 to 101 atoms): 288 to 587 s each on 16 vCPUs (AMD EPYC, Intel Xeon).", "r²SCAN response to a field in VASP, 4 runs (101 atoms): 968 to 1,579 s each on 16 vCPUs (AMD EPYC, Intel Xeon).", "r²SCAN+rVV10 force constants in VASP, 4 runs (101 atoms): 435 to 635 s each on 16 vCPUs (AMD EPYC).", "r²SCAN+rVV10 elastic constants in VASP, 6 runs (98 to 101 atoms): 744 to 1,074 s each on 16 vCPUs (AMD EPYC, Intel Xeon).", "HSE06 levels in VASP, 4 runs (101 atoms): 163 to 270 s each on 16 vCPUs (AMD EPYC, Intel Xeon).", "r²SCAN optical spectrum in VASP, 4 runs (101 atoms): 669 to 889 s each on 16 vCPUs (AMD EPYC, Intel Xeon)."]}